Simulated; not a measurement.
{"material": "amorphous As₃₁Sb₂₂Ge₁₂Te₃₅", "family": "selector and phase-change alloys", "design": {"base": "Te", "second": "As", "second_percent": 31, "third": "Ge", "third_percent": 12, "fourth": "Sb", "fourth_percent": 22}, "nominal_atomic_percent": {"As": 31.0, "Ge": 12.0, "Sb": 22.0, "Te": 35.0}, "method": "One cell of this glass, which learned potentials quenched from the melt and DFT then relaxed. One cell's values scatter about the glass's. The melts were cooled under a load, which was chosen to bring six trial glasses near their measured densities. So fast a quench leaves more disorder than a real glass has, and the composition may really crystallise or unmix. VASP then calculated the cells in r²SCAN+rVV10 at one k-point, without spin. A cell counts as relaxed if no force is over 0.15 eV/Å. A learned potential proposes how the ions follow a strain or a field, and directions in which it slides are pinned. That can leave one cell's modulus a fifth too high. The moduli are Voigt's averages, an upper bound. Neighbours are counted within 0.4 Å of the sum of their covalent radii but not across four-membered rings, and their means are over the atoms. The mean bond length averages each kind of bond's median. The formation energy is from the elements' crystals and molecules, whose runs had their own cutoff and k-meshes, with no correction. The electrons' responses are plain r²SCAN's. The spectrum is of independent electrons on a finer mesh, with the empty bands raised by HSE06's shift. Tauc's line is fitted where α is 100,000 to 400,000 per cm. The index is at 1550 nm, from that spectrum alone. The index leaves out the defects' absorption, below the Tauc gap or under 0.25 eV in r²SCAN. A nearly gapless cell's index can be a fifth from the others'.", "check_against_measurements": {"summary": "Against measurements on chalcogenide films and glasses, this method's mean error, and its root-mean-square error in a change, were: density 3% low and 4% (32 cases, and 1 with no value); Young's modulus 14% low and 20% (32 cases); index 7% high and 11% (18 cases); dielectric constant κ 4% high and 24% (8 cases, and 2 with no value); Tauc gap 22% low and 29% (27 cases). Over amorphous materials of all sorts, they were 1% high and 2% for 50 bond lengths, and 1% high and 13% for 53 coordination numbers. Between like materials the Tauc gap did no better than predicting no change. There were too few cases to judge dielectric constant κ. No formation energy or thermal conductivity was compared.", "properties": {"density": {"bar": "met", "least_change_taken_as_resolved": "10%"}, "Young's modulus": {"bar": "missed, with an error in a change of 20%, against a bar of 13% and 44% for predicting no change", "least_change_taken_as_resolved": "22%"}, "refractive index": {"bar": "missed, with an error in a change of 11%, against a bar of 3.5% and 22% for predicting no change", "least_change_taken_as_resolved": "13%"}, "mean bond length": {"bar": "missed, with an error in a change of 2.7% among films, against a bar of 2% and 22% for predicting no change", "least_change_taken_as_resolved": "4%"}, "mean coordination number": {"bar": "missed, with an error in a change of 13% (15% among films), against a bar of 10% and 69% for predicting no change", "least_change_taken_as_resolved": "17%"}}, "failed": {"Tauc gap, between like materials": "an error in a change of 29%, against a bar of 9% and 24% for predicting no change"}}, "atoms_in_the_cell": {"As": 32, "Ge": 12, "Sb": 22, "Te": 36}, "density_g_per_cm3": 5.555, "youngs_modulus_gpa": 22.756, "mean_coordination": 2.843, "mean_bond_length_angstrom": 2.691, "formation_energy_ev_per_atom": 0.067, "refractive_index": 4.881, "tauc_gap_ev": 0.603, "bulk_modulus_gpa": 20.095, "shear_modulus_gpa": 8.677, "hse06_gap_between_levels_at_gamma_ev": 0.751, "failures": ["It gave no response to a field. The electrons didn't reach self-consistency."], "structure_from_the_learned_potential": {"cubic_cell_side_angstrom": 14.548, "positions_angstrom": {"As": [[6.861, 1.292, 8.129], [7.89, 9.723, 9.574], [10.28, 12.647, 11.076], [10.979, 4.472, 3.976], [3.199, 4.64, 14.134], [11.615, 12.842, 3.571], [8.885, 8.245, 11.257], [13.424, 3.581, 8.415], [11.436, 1.438, 5.56], [4.935, 12.944, 6.839], [7.848, 4.582, 6.073], [8.38, 2.327, 5.213], [13.199, 9.366, 3.455], [7.691, 5.755, 3.853], [6.312, 13.881, 9.538], [4.823, 0.356, 11.214], [8.697, 9.68, 13.295], [12.869, 2.792, 4.029], [2.285, 3.053, 11.238], [4.818, 0.836, 6.618], [6.048, 2.387, 11.817], [12.51, 10.769, 6.741], [10.815, 6.476, 12.969], [2.622, 12.626, 7.639], [5.873, 3.131, 9.449], [10.297, 5.126, 6.337], [3.63, 5.078, 11.694], [3.716, 1.856, 9.577], [11.153, 10.569, 2.625], [2.988, 2.252, 13.463], [13.876, 5.538, 11.722], [13.97, 11.295, 4.778]], "Ge": [[0.556, 11.711, 12.849], [6.863, 12.565, 0.036], [1.593, 6.358, 11.068], [1.138, 13.699, 1.188], [10.582, 11.797, 5.527], [8.002, 13.559, 11.288], [2.034, 2.958, 4.873], [2.285, 0.489, 5.208], [11.14, 3.016, 7.434], [11.327, 0.686, 12.903], [5.297, 5.433, 3.279], [13.277, 3.303, 10.875]], "Sb": [[9.716, 14.352, 2.313], [11.466, 4.694, 0.316], [4.71, 12.072, 4.344], [10.27, 10.816, 9.082], [7.991, 7.915, 7.572], [14.405, 4.48, 5.502], [0.387, 5.894, 3.004], [9.484, 2.095, 9.373], [7.171, 8.073, 0.305], [8.135, 1.106, 12.997], [4.179, 7.938, 3.112], [6.059, 1.345, 4.274], [13.314, 14.324, 6.472], [12.271, 6.912, 8.874], [3.365, 10.416, 14.353], [8.766, 3.485, 2.813], [3.747, 8.605, 7.474], [0.523, 1.937, 0.017], [0.489, 9.832, 9.571], [11.109, 14.265, 9.105], [6.998, 6.345, 11.342], [14.231, 9.819, 0.994]], "Te": [[1.836, 10.722, 5.903], [5.176, 7.857, 12.872], [1.217, 8.765, 12.122], [10.811, 3.261, 11.825], [14.009, 1.004, 11.976], [2.576, 13.378, 13.426], [10.96, 8.664, 14.367], [12.127, 9.125, 10.584], [5.606, 6.763, 8.642], [2.006, 7.378, 4.8], [5.757, 10.702, 1.48], [11.847, 1.245, 0.944], [9.446, 12.435, 0.276], [3.42, 10.747, 9.43], [1.896, 11.162, 2.149], [6.152, 0.473, 0.409], [8.483, 5.533, 13.877], [14.514, 0.238, 3.93], [0.386, 1.457, 8.047], [1.983, 3.615, 2.325], [5.931, 9.518, 5.747], [13.216, 12.451, 0.145], [4.369, 4.127, 5.408], [5.556, 4.319, 0.861], [11.637, 8.272, 6.423], [11.279, 6.616, 2.45], [9.206, 13.404, 7.122], [14.356, 12.452, 10.403], [9.19, 9.923, 4.325], [7.288, 13.275, 4.154], [1.468, 6.522, 8.525], [14.321, 4.884, 14.213], [2.548, 7.67, 0.779], [3.525, 14.494, 2.843], [9.548, 5.899, 9.216], [6.403, 11.647, 12.2]]}}, "structure_relaxed_by_dft": {"cubic_cell_side_angstrom": 14.661, "positions_angstrom": {"As": [[6.826, 1.345, 8.134], [7.893, 9.723, 9.719], [10.383, 12.814, 11.088], [11.001, 4.515, 3.977], [3.102, 4.516, 14.369], [11.754, 12.942, 3.58], [8.941, 8.189, 11.348], [13.616, 3.71, 8.26], [11.486, 1.533, 5.528], [4.898, 13.112, 6.845], [7.874, 4.626, 6.121], [8.457, 2.363, 5.304], [13.387, 9.502, 3.547], [7.696, 5.736, 3.862], [6.399, 13.958, 9.463], [4.744, 0.166, 11.088], [8.884, 9.762, 13.373], [12.982, 2.871, 4.038], [2.271, 3.0, 11.365], [4.822, 0.926, 6.649], [5.878, 2.218, 11.885], [12.59, 10.897, 6.843], [10.81, 6.491, 13.081], [2.54, 12.797, 7.571], [5.862, 3.127, 9.579], [10.333, 5.233, 6.303], [3.533, 5.034, 11.912], [3.693, 1.885, 9.605], [11.345, 10.659, 2.631], [2.901, 2.116, 13.617], [13.889, 5.513, 11.695], [14.071, 11.482, 4.874]], "Ge": [[0.764, 11.668, 12.984], [7.016, 12.722, 14.654], [1.531, 6.3, 11.127], [1.082, 13.842, 1.198], [10.67, 11.933, 5.559], [8.074, 13.742, 11.288], [2.018, 2.985, 5.034], [2.158, 0.457, 5.377], [11.28, 3.154, 7.396], [11.435, 0.563, 13.028], [5.258, 5.462, 3.295], [13.46, 3.177, 10.861]], "Sb": [[9.838, 14.427, 2.291], [11.715, 4.879, 0.385], [4.696, 12.364, 4.296], [10.255, 10.878, 9.176], [8.013, 7.971, 7.665], [14.485, 4.48, 5.615], [0.504, 5.991, 2.986], [9.649, 2.132, 9.339], [7.297, 8.282, 0.327], [8.105, 1.234, 12.997], [4.09, 7.965, 3.132], [6.079, 1.489, 4.316], [13.333, 14.497, 6.463], [12.339, 7.075, 8.948], [3.467, 10.768, 14.54], [8.809, 3.47, 2.865], [3.934, 8.704, 7.438], [0.459, 1.715, 0.038], [0.672, 9.841, 9.647], [11.183, 14.344, 9.043], [6.947, 6.361, 11.596], [14.519, 9.82, 1.091]], "Te": [[1.776, 10.756, 5.969], [5.237, 8.057, 13.064], [1.32, 8.709, 12.182], [10.892, 3.122, 11.77], [14.087, 0.849, 12.15], [2.768, 13.466, 13.741], [11.129, 8.729, 14.443], [12.191, 9.281, 10.652], [5.61, 6.827, 8.799], [2.09, 7.243, 4.981], [5.859, 10.877, 1.458], [11.862, 1.278, 0.933], [9.596, 12.517, 0.232], [3.454, 10.865, 9.376], [2.099, 11.003, 2.324], [6.242, 0.515, 0.347], [8.501, 5.64, 14.083], [14.59, 0.294, 3.935], [0.341, 1.471, 8.038], [1.857, 3.51, 2.452], [6.108, 9.681, 5.899], [13.508, 12.487, 0.1], [4.409, 4.17, 5.487], [5.519, 4.29, 0.917], [11.812, 8.398, 6.461], [11.259, 6.709, 2.494], [9.22, 13.562, 7.073], [0.041, 12.461, 10.552], [9.338, 10.066, 4.283], [7.288, 13.475, 4.147], [1.694, 6.35, 8.583], [14.389, 5.456, 14.253], [2.301, 7.378, 1.032], [3.528, 0.047, 3.034], [9.666, 6.004, 9.331], [6.549, 11.819, 12.26]]}}, "run_times": ["melt and quench on a learned NEP in LAMMPS, and an anneal on PET-MAD-S 1.6, 6 runs (98 to 102 atoms): 755 to 1,100 s each on 4 vCPUs (AMD EPYC, Intel Xeon).", "r²SCAN+rVV10 relaxation in VASP, 6 runs (98 to 102 atoms): 557 to 2,045 s each on 16 vCPUs (AMD EPYC).", "r²SCAN response to a field in VASP (98 atoms): 2,069 s on 16 vCPUs (Intel Xeon).", "r²SCAN+rVV10 elastic constants in VASP, 6 runs (98 to 102 atoms): 745 to 2,220 s each on 16 vCPUs (AMD EPYC, Intel Xeon).", "HSE06 levels in VASP, 4 runs (98 to 102 atoms): 156 to 385 s each on 16 vCPUs (AMD EPYC, Intel Xeon).", "r²SCAN optical spectrum in VASP, 4 runs (98 to 102 atoms): 380 to 804 s each on 16 vCPUs (AMD EPYC, Intel Xeon).", "r²SCAN response to a field in VASP, with no result, 3 runs: 130 to 10,945 s each on 16 vCPUs (AMD EPYC)."]}